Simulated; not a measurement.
{"formula": "Er3Pd20P6", "space_group": "Fm-3m", "property": "orbital make-up of the electronic states", "method": {"name": "r²SCAN, with Löwdin's projections of the states", "program": "our DFT code", "known_error": "In our tests on 61 crystals, our DFT code and VASP agreed within 0.05 eV on a centre and 1 point on a share nine times in ten, but another choice of orbitals often changes a share by 10 to 60% of itself, and typically moves a centre by 0.1 eV, or by 0.3 for an early metal's d and 0.7 for a metal's p."}, "notes": ["Our DFT code projects the states on free atoms' orbitals, made orthogonal by Löwdin's method, and our own script averages over energy, so counts and shares are approximate.", "A shell's centre is the mean energy of the middle 80% of its filled states, over all its element's atoms, and its marks are the means around their 10% and 90% points. Its count includes its share of the bonds, so a formally empty shell has one too.", "Energies are from the Fermi level, and states are counted down to −12 eV, or −17 for Er 5d and P 3p. A shell may have gaps between its marks, so its centre is a mean and needn't be a level. Weight in a distant band can pull a mark far out, and the centre too.", "Densities of states are of both spins, and are converged to about 5%, except beside narrow peaks and in dips. Those at the Fermi level are averaged over about 0.1 eV, so beside a steep edge they take in its tail.", "The rest of the states lies in shells that aren't named, such as most elements' outer s, or in no orbital, as between the atoms. Most metals' empty p shells aren't projected on, so their neighbours' counts and shares take in part of that weight.", "The d shell of Er is wide enough to take in part of the neighbours' states, so its weight in the filled states and at the Fermi level can be too high.", "The remaining notes are on the crystal's structure and ground state.", "Er is calculated as trivalent, with its 4f electrons held in the core, so their moment and levels are left out. Its PAW file is pslibrary's, regenerated with an added f projector that was set by agreement with VASP."], "structure": {"cell": {"a": 12.151}, "sites": [["Er", "4a", 0, 0, 0], ["Er", "8c", 0.25, 0.25, 0.25], ["Pd", "32f", 0.3838, 0.3838, 0.3838], ["Pd", "48h", 0, 0.1726, 0.1726], ["P", "24e", 0.2632, 0, 0]], "relaxed_in": "r²SCAN", "starting_structure": "a calculated one from the Materials Project"}, "values": {"filled_shells": {"Er 5d": {"electrons_per_atom": 1.9, "centre_eV": -3.3, "lower_mark_eV": -6.4, "upper_mark_eV": -0.6}, "Pd 4d": {"electrons_per_atom": 9.2, "centre_eV": -3.54, "lower_mark_eV": -5.6, "upper_mark_eV": -1.7}, "P 3p": {"electrons_per_atom": 3.5, "centre_eV": -5.59, "lower_mark_eV": -7.4, "upper_mark_eV": -1.2}}, "states_at_the_fermi_level_per_eV_per_atom": 0.42, "mean_states_per_eV_per_atom_in_ranges_from_the_fermi_level": {"−1.5 to 0 eV": 0.4, "−0.3 to 0 eV": 0.34, "0 to 0.3 eV": 0.39, "0 to 1.5 eV": 0.37}, "shares_at_the_fermi_level_percent": {"Pd 4d": 45, "P 3p": 20, "Er 5d": 11, "the rest": 24}, "states_at_the_fermi_level_per_eV_per_atom_of_its_element": {"Er 5d": 0.46, "Pd 4d": 0.27, "P 3p": 0.4}}, "ground_state": {"method": "r²SCAN", "program": "our DFT code", "energy_above_hull_meV_per_atom": 0, "magnetic_order_without_4f_moments": "none"}, "notes_on_the_results": {"notes": ["Within 1.5 eV of the Fermi level the density of states, per eV and atom and averaged over about 0.1 eV, is highest (0.78) at the lower end of that range. Within 1.5 eV of the Fermi level it is lowest (0.22) at the upper end of that range."]}, "run_times": {"this_property": ["Our DFT code, r²SCAN single point with density of states (29 atoms, 5×5×5 k-mesh, 10×10×10 k-mesh for the density of states): 35 s on 16 vCPUs (AMD EPYC)."]}}